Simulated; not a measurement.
{"title": "On HfF₄(100), one Hf atom takes 2 tfac in exchange for the surface's halide", "sort": "ligand exchange", "process": "A model of a step in thermal atomic layer etching. Materials and reagents are varied systematically, so this pair needn't be a known or workable etch.", "surface": "HfF₄(100). The reacting atom is one of the top Hf atoms, chosen for its low coordination. It starts with 6 F as neighbours, of which 1 F is terminal.", "notation": "Each energy is that of its equation's right side less the left, so it's negative where energy is released. What isn't in square brackets is a gas. tfac is trifluoroacetylacetonate.", "series": [{"series": "On fluorides and fluorinated surfaces, a metal atom takes 2 tfac in exchange for the surface's halide", "what_changes": "the surface", "here": "HfF₄(100)"}, {"series": "On HfF₄(100), one Hf atom takes 2 of an anionic ligand in exchange for the surface's halide", "what_changes": "the ligand", "here": "tfac"}, {"series": "On HfF₄(100), one Hf atom takes one tfac after another", "what_changes": "their number", "here": 2}], "method": {"slab": "The slab was cut from the crystal, at r²SCAN+rVV10's lattice, as a stoichiometric and nonpolar one whose ending the learned potential PET-MAD chose. Both its sides were relaxed in r²SCAN+rVV10 before its lowest atoms were held. For this record DFT relaxed all but the 54 held atoms of the slab's 160 (Hf₃₂F₁₂₈), in a periodic cell of 12.51 by 12.51 Å at 104° (1.52 nm²) that is 32.5 Å high.", "dft": "Plane-wave PAW DFT in our DFT code, with a cutoff of 570 eV (around which the plane waves fade out), the Γ point alone, Gaussian smearing of 0.02 eV and a dipole correction. Each gas is one molecule in a box, at the same cutoff. Structures were converged on r²SCAN+rVV10's own forces, to 0.03 eV/Å unless a doubt says otherwise, by our optimiser, in which a learned potential only chooses the next point. Each energy is then a single point with a search for lower electronic states, magnetic ones included. The values in HSE06-D3(BJ), rev-vdW-DF2, RPBE and ωB97M-V are such single points on r²SCAN+rVV10's structures, and not those methods' own minima or saddles. RPBE has no dispersion term, so can put a state that dispersion binds, as it does a large adsorbed molecule, far too high.", "search": "Each changed surface was searched with the potential PET-MAD-S 1.6, learned from r²SCAN without spin, with D3(BJ) added, in 144 to 576 relaxations from random starts, short hot dynamics, ligands placed anew and hops of anions. Only forms in which every ligand is whole and bonded to the reacting atom, and no other metal atom has moved by over 1.6 Å, were counted. Those counts include a deeper search, from new starts and with more moves of anions, for the surface with 2 tfac on its Hf atom and 2 F fewer and the surface without its Hf atom and 4 F. For the surface with 2 tfac on its Hf atom and 2 F fewer, DFT also relaxed a form that was found from another start, or on the matching slab of Zr. The vacancy was also searched without the limit on moves, which gained 0.1 eV at most. More starts were then made from these states' forms and their relatives' (with other ligands, or more or fewer, on this slab or a like one), and most were first relaxed and ranked with a second learned potential. Such a start led DFT to the given form of [the surface with 2 tfac on its Hf atom and 2 F fewer]. This record's counts and times leave out that ranking, and the starts that weren't kept. Molecules' shapes and spins were searched with the learned potential OrbMol-v2. DFT relaxed the lowest one or few of each, and its own lowest is given. A lower form may exist.", "crystal": "The bulk crystal is HfF₄ in the space group C2/c, relaxed in r²SCAN+rVV10, with a 3×3×4 mesh of k-points."}, "known_errors": ["This sort missed our check against the temperatures at which chlorosilanes and TiCl₄ begin to etch fluoride powders, which tests only an order. Over 17 cases, the energy of an atom's whole removal from one flat face in r²SCAN+rVV10 put 28 of 38 like pairs (74%) in the measured order, where the mark was 75% and chance gives 50%. Those cases rest on seven slabs, and no other ligand or sort of surface was tested.", "A search with twice the effort and another seed led DFT to a form of one of the changed surfaces over 0.1 eV lower in 11 of 46 repeated cases (by up to 1.33 eV). Those repeats were made without any deeper search. On halides, slabs with 1.5 to 2.1 times the atoms changed 12 cases' energies by 0.076 eV on average (2.1% of their mean size), and by at most 0.22. VASP, on the same structures and where it found the same total moments, changed 26 cases' energies by 0.035 eV on average (1.3% of their mean size), and by at most 0.18. A finer k-mesh changed 24 cases' energies by 0.007 eV on average (0.2% of their mean size), and by at most 0.08.", "With two or more ligands on the atom, one search alone can miss a far lower form. ", "Molecules and crystals passed our check of the changes between like cases, against measured or tabulated enthalpies, which include the vibrations that these energies lack. r²SCAN+rVV10's mean errors, with their shares of the enthalpies' mean size, were 0.17 eV (5%) for 19 sublimations of halides, 0.10 eV (9%) for 13 gaseous dimers and adducts, 0.31 eV (33%) for 9 gas reactions that each exchange two to four F for Cl (half of it from InF₃ alone) and 0.33 eV (35%) for 4 reactions that form gaseous acetylacetonates. In the first two groups its values mostly lie above the enthalpies. On r²SCAN+rVV10's structures the four shares were 4, 8, 50 and 52% in HSE06-D3(BJ); 11, 10, 39 and 46% in rev-vdW-DF2; 43, 42, 41 and 53% in RPBE; 4, 5, 35 and 24% in ωB97M-V.", "Energies are electronic ones, extrapolated to no smearing, with no zero-point, thermal or entropy terms and no spin–orbit coupling. They hold for this slab and coverage, and the slab's size wasn't varied for this case.", "These are differences between minima. No barrier was calculated, nor any decomposition of the ligands, and each gas is the one written molecule, though some would condense or form larger ones."], "values": [{"quantity": "energy to take up the last ligand from its acid", "definition": "[the surface with 1 tfac on its Hf atom and 1 F fewer] + Htfac → [the surface with 2 tfac on its Hf atom and 2 F fewer] + HF", "eV": {"r²SCAN+rVV10": -0.36, "HSE06-D3(BJ)": -0.27, "rev-vdW-DF2": -0.05}}, {"quantity": "energy for the atom to leave with its ligands", "definition": "[the surface with 2 tfac on its Hf atom and 2 F fewer] → [the surface without its Hf atom and 4 F] + HfF₂(tfac)₂", "eV": {"r²SCAN+rVV10": 4.46, "HSE06-D3(BJ)": 3.91, "rev-vdW-DF2": 3.13, "ωB97M-V": 4.55}}, {"quantity": "energy for the atom to leave as its plain halide", "definition": "[the starting surface] → [the surface without its Hf atom and 4 F] + HfF₄", "eV": {"r²SCAN+rVV10": 3.65, "HSE06-D3(BJ)": 3.23, "rev-vdW-DF2": 2.69, "RPBE": 0.81, "ωB97M-V": 3.69}, "agreement": "The 4 methods with dispersion agree on the sign, and span 1.00 eV, or 27% of r²SCAN+rVV10's value. RPBE, without dispersion, has the same sign as r²SCAN+rVV10."}, {"quantity": "energy of the whole removal from this site", "definition": "[the starting surface] + 2 Htfac → [the surface without its Hf atom and 4 F] + HfF₂(tfac)₂ + 2 HF", "eV": {"r²SCAN+rVV10": 3.1, "HSE06-D3(BJ)": 2.74, "rev-vdW-DF2": 2.38, "RPBE": 1.12, "ωB97M-V": 2.97}, "agreement": "The 4 methods with dispersion agree on the sign, and span 0.72 eV, or 23% of r²SCAN+rVV10's value. RPBE, without dispersion, has the same sign as r²SCAN+rVV10."}, {"quantity": "energy of the whole removal from the bulk crystal", "definition": "[one Hf atom's share of the bulk crystal] + 2 Htfac → HfF₂(tfac)₂ + 2 HF", "eV": {"r²SCAN+rVV10": 2.18, "HSE06-D3(BJ)": 1.9, "rev-vdW-DF2": 1.67, "RPBE": 0.8, "ωB97M-V": 2.05}, "agreement": "The 4 methods with dispersion agree on the sign, and span 0.51 eV, or 23% of r²SCAN+rVV10's value. RPBE, without dispersion, has the same sign as r²SCAN+rVV10."}], "states": {"about": "All of these are r²SCAN+rVV10's, unless a key names another method. An atom's number is its place in the cell, and a bonded neighbour is any atom within about 1.3 times the sum of the covalent radii. A slab's gap and edges are those of the whole thin slab at its k-points, surface states and underside included, so they aren't the material's own. Where a molecule has no bound empty level, its LUMO is a state of its box. The dipole is the whole cell's, and is positive where its positive end is on top. Numbers differ from state to state. Positions are those of the reacting atom, its ligands and their bonded neighbours, or of the atoms around a vacancy, with the vacuum along +z.", "each": [{"state": "the starting surface", "formula": "Hf₃₂F₁₂₈", "bonded_neighbours_Å": {"Hf30": "F148 1.87, F128 2.01, F134 2.02, F117 2.02, F139 2.04, F109 2.11"}, "bonds_that_tie_it_to_the_surface_Å": {"Hf30": [2.01, 2.02, 2.02, 2.04, 2.11]}, "bader_charges_e": {"Hf30": 2.91}, "gap_eV": {"r²SCAN+rVV10": 6.05, "HSE06-D3(BJ)": 7.61}, "band_edges_from_the_vacuum_eV": {"r²SCAN+rVV10": {"highest_filled": -10.83, "lowest_empty": -4.78}, "HSE06-D3(BJ)": {"highest_filled": -11.99, "lowest_empty": -4.38}}, "dipole_e_Å": 0.0, "positions_Å": "Hf30 4.20 6.51 17.83; F109 5.38 6.00 16.17; F117 4.10 4.52 18.15; F128 5.95 7.34 18.35; F134 3.69 8.34 17.14; F139 2.76 6.08 16.46; F148 3.32 6.80 19.46"}, {"state": "the surface with 1 tfac on its Hf atom and 1 F fewer", "formula": "Hf₃₂C₅H₄O₂F₁₃₀", "other_starts_relaxed_by_dft_lie_higher_by_eV": [0.02, 0.11, 0.37], "bonded_neighbours_Å": {"Hf30": "F134 2.04, F128 2.05, F109 2.06, F117 2.07, F139 2.10, O160 2.06, O169 2.06"}, "bonds_that_tie_it_to_the_surface_Å": {"Hf30": [2.04, 2.05, 2.06, 2.07, 2.1]}, "ligands'_bonds_to_metal_atoms_Å": ["tfac: O160–Hf30 2.06, O169–Hf30 2.06"], "rise_from_its_starting_place_Å": 0.01, "bader_charges_e": {"Hf30": 2.9, "O160": -1.22, "O169": -1.23, "sum over the ligands": -0.56}, "gap_eV": {"r²SCAN+rVV10": 3.72, "HSE06-D3(BJ)": 4.57}, "dipole_e_Å": 0.84}, {"state": "the surface with 2 tfac on its Hf atom and 2 F fewer", "formula": "Hf₃₂C₁₀H₈O₄F₁₃₂", "other_starts_relaxed_by_dft_lie_higher_by_eV": [0.2, 0.27, 0.37, 0.4, 0.5], "bonded_neighbours_Å": {"Hf30": "O173 2.01, O159 2.05, F109 2.06, F134 2.07, F117 2.07, F128 2.09, F139 2.09"}, "bonds_that_tie_it_to_the_surface_Å": {"Hf30": [2.06, 2.07, 2.07, 2.09, 2.09]}, "ligands'_bonds_to_metal_atoms_Å": ["tfac: O159–Hf30 2.05, O168–Hf21 2.09", "tfac: O173–Hf30 2.01, O182–Hf24 2.13"], "rise_from_its_starting_place_Å": 0.0, "bader_charges_e": {"Hf30": 2.92, "O159": -1.25, "O168": -1.26, "O173": -1.26, "O182": -1.25, "sum over the ligands": -1.23}, "gap_eV": {"r²SCAN+rVV10": 3.39, "HSE06-D3(BJ)": 4.23}, "band_edges_from_the_vacuum_eV": {"r²SCAN+rVV10": {"highest_filled": -7.46, "lowest_empty": -4.07}, "HSE06-D3(BJ)": {"highest_filled": -7.97, "lowest_empty": -3.75}}, "dipole_e_Å": 1.13, "positions_Å": "Hf21 7.63 8.64 17.94; Hf24 2.96 2.72 17.81; Hf30 4.25 6.54 17.83; F109 5.43 6.06 16.21; F117 4.13 4.47 17.87; F128 5.65 8.08 17.88; F134 3.41 8.26 17.06; F139 2.81 6.01 16.41; O159 5.58 6.01 19.29; C160 6.12 5.54 20.35; C161 5.13 4.93 21.35; F162 4.41 5.92 21.91; F163 4.27 4.11 20.73; F164 5.73 4.25 22.33; C165 7.45 5.61 20.70; C166 8.43 6.35 19.99; C167 9.75 6.58 20.63; O168 8.21 6.85 18.84; H169 7.74 5.16 21.63; H170 9.89 7.66 20.74; H171 9.83 6.10 21.60; H172 10.54 6.23 19.97; O173 2.84 6.77 19.25; C174 2.05 6.70 20.25; C175 2.04 7.97 21.12; F176 3.25 8.51 21.17; F177 1.65 7.70 22.38; F178 1.19 8.87 20.62; C179 1.27 5.64 20.63; C180 1.32 4.36 20.03; C181 0.69 3.20 20.72; O182 1.91 4.20 18.92; H183 0.70 5.75 21.54; H184 -0.22 2.92 20.20; H185 0.45 3.44 21.75; H186 1.36 2.34 20.68"}, {"state": "Htfac", "formula": "C₅H₅O₂F₃", "bonded_neighbours_Å": {"H1": "O11 1.02"}, "bader_charges_e": {"H1": 0.65, "O11": -1.19}}, {"state": "HF", "formula": "HF", "bonded_neighbours_Å": {"H1": "F2 0.92"}, "bader_charges_e": {"H1": 0.72, "F2": -0.72}}, {"state": "the surface without its Hf atom and 4 F", "formula": "Hf₃₁F₁₂₄", "other_starts_relaxed_by_dft_lie_higher_by_eV": [0.05, 0.13, 0.31], "bonded_neighbours_Å": {"F136": "Hf30 1.91", "F115": "Hf24 1.88", "Hf21": "F126 1.88, F138 1.89, F108 2.01, F109 2.11, F125 2.13, F112 2.14", "Hf24": "F115 1.88, F140 1.89, F141 2.03, F116 2.07, F121 2.11, F130 2.13", "Hf29": "F143 1.86, F129 2.03, F123 2.05, F128 2.06, F127 2.06, F137 2.08", "Hf22": "F52 2.02, F50 2.03, F112 2.04, F53 2.04, F45 2.08, F118 2.08, F111 2.09", "F126": "Hf21 1.88", "Hf25": "F139 1.88, F131 1.91, F122 2.13, F141 2.14, F117 2.15, F114 2.16, F108 2.20"}, "gap_eV": {"r²SCAN+rVV10": 5.8, "HSE06-D3(BJ)": 7.39}, "dipole_e_Å": -0.1, "positions_Å": "Hf21 -1.84 -3.47 17.81; Hf22 -2.16 -6.42 15.01; Hf24 2.93 2.53 17.92; Hf25 -0.41 0.39 17.89; Hf29 2.57 10.26 16.90; F115 2.97 4.06 19.01; F126 -1.27 -4.56 19.22; F136 2.88 6.15 16.21"}, {"state": "HfF₂(tfac)₂", "formula": "HfC₁₀H₈O₄F₈", "other_starts_relaxed_by_dft_lie_higher_by_eV": [0.08], "bonded_neighbours_Å": {"Hf1": "F2 1.91, F3 1.91, O27 2.08, O13 2.08, O18 2.18, O4 2.18"}, "bader_charges_e": {"Hf1": 2.81, "F2": -0.71, "F3": -0.71, "O4": -1.23, "O13": -1.25, "O18": -1.23, "O27": -1.25}, "homo_lumo_gap_eV": {"r²SCAN+rVV10": 3.46, "HSE06-D3(BJ)": 4.29}, "positions_Å": "Hf1 8.95 11.39 8.98; F2 7.38 10.97 7.98; F3 9.51 13.02 8.18; O4 8.81 9.48 10.04; C5 9.63 8.52 10.07; C6 9.34 7.52 11.20; F7 10.19 6.49 11.22; F8 8.10 7.03 11.09; F9 9.43 8.15 12.39; C10 10.71 8.31 9.23; C11 11.00 9.17 8.17; C12 12.11 8.87 7.22; O13 10.35 10.25 7.95; H14 11.32 7.42 9.38; H15 12.59 7.91 7.43; H16 12.85 9.67 7.28; H17 11.72 8.88 6.20; O18 10.52 11.56 10.49; C19 10.43 11.64 11.74; C20 11.75 11.38 12.47; F21 12.16 10.13 12.21; F22 12.70 12.22 12.04; F23 11.65 11.51 13.80; C24 9.29 11.93 12.49; C25 8.06 12.20 11.87; C26 6.87 12.60 12.68; O27 7.88 12.12 10.61; H28 9.36 11.98 13.56; H29 7.10 12.69 13.74; H30 6.08 11.85 12.54; H31 6.48 13.54 12.30"}, {"state": "HfF₄", "formula": "HfF₄", "bonded_neighbours_Å": {"Hf1": "F5 1.89, F2 1.89, F4 1.89, F3 1.89"}, "bader_charges_e": {"Hf1": 2.78, "F5": -0.69}}]}, "run_times": ["r²SCAN+rVV10 relaxation in our DFT code, with the learned potential PET-MAD choosing the steps, 19 runs (155 to 186 atoms): 59 to 818 s each on 16 vCPUs (AMD EPYC, AMD EPYC 9755, Intel Xeon).", "r²SCAN+rVV10 single point in our DFT code, with a search for lower electronic states, 19 runs (155 to 186 atoms): 144 to 859 s each on 16 vCPUs (AMD EPYC, AMD EPYC 9755, Intel Xeon).", "search for low forms with the learned potential PET-MAD and D3(BJ), 5 runs (155 to 186 atoms): 2,435 to 7,503 s each on 16 vCPUs (AMD EPYC, Intel Xeon).", "search for low forms with the learned potential PET-MAD and D3(BJ), 3 runs (155 to 160 atoms): 2,916 to 3,122 s each on 32 vCPUs (AMD EPYC).", "rev-vdW-DF2 single point in our DFT code, with a search for lower electronic states, 5 runs (155 to 186 atoms): 68 to 260 s each on 16 vCPUs (AMD EPYC, AMD EPYC 9755, Intel Xeon 6975P-C).", "RPBE single point in our DFT code, with a search for lower electronic states, 5 runs (155 to 186 atoms): 55 to 237 s each on 16 vCPUs (AMD EPYC, AMD EPYC 9755, Intel Xeon).", "HSE06-D3(BJ) single point in our DFT code, with a search for lower electronic states, 2 runs (155 to 160 atoms): 26 to 29 s each on one H200.", "ωB97M-V single point in our DFT code, with a search for lower electronic states, 2 runs (155 to 160 atoms): 72 to 75 s each on one H200.", "HSE06-D3(BJ) single point in our DFT code, with a search for lower electronic states, 3 runs (155 to 186 atoms): 26 to 33 s each on one H100.", "ωB97M-V single point in our DFT code, with a search for lower electronic states, 3 runs (155 to 186 atoms): 77 to 101 s each on one H100.", "search for a molecule's low forms with the learned potential OrbMol-v2, 4 runs (2 to 31 atoms): 16 to 364 s each on 8 vCPUs (AMD EPYC, Intel Xeon).", "r²SCAN+rVV10 relaxation of a molecule in our DFT code, with the learned potential OrbMol-v2 choosing the steps, 5 runs (2 to 31 atoms): 12 to 116 s each on 16 vCPUs (AMD EPYC, Intel Xeon).", "r²SCAN+rVV10 single point of a molecule in our DFT code, with a search for lower electronic states, 3 runs (15 to 31 atoms): 43 to 271 s each on 16 vCPUs (AMD EPYC, Intel Xeon).", "rev-vdW-DF2 single point of a molecule in our DFT code, with a search for lower electronic states, 2 runs (15 to 31 atoms): 20 to 55 s each on 16 vCPUs (AMD EPYC).", "RPBE single point of a molecule in our DFT code, with a search for lower electronic states, 2 runs (15 to 31 atoms): 10 to 43 s each on 16 vCPUs (AMD EPYC).", "HSE06-D3(BJ) single point of a molecule in our DFT code, with a search for lower electronic states, 2 runs (5 to 15 atoms): 11 to 19 s each on one H200.", "ωB97M-V single point of a molecule in our DFT code, with a search for lower electronic states (15 atoms): 22 s on one H200.", "r²SCAN+rVV10 single point of a molecule in our DFT code, with a search for lower electronic states, 2 runs (2 to 5 atoms): 32 to 57 s each on 8 vCPUs (AMD EPYC).", "rev-vdW-DF2 single point of a molecule in our DFT code, with a search for lower electronic states, 2 runs (2 to 5 atoms): 18 to 22 s each on 8 vCPUs (AMD EPYC).", "RPBE single point of a molecule in our DFT code, with a search for lower electronic states, 2 runs (2 to 5 atoms): 9 to 11 s each on 8 vCPUs (AMD EPYC).", "HSE06-D3(BJ) single point of a molecule in our DFT code, with a search for lower electronic states (2 atoms): 19 s on 8 vCPUs (AMD EPYC).", "ωB97M-V single point of a molecule in our DFT code, with a search for lower electronic states (2 atoms): 66 s on 8 vCPUs (AMD EPYC).", "HSE06-D3(BJ) single point of a molecule in our DFT code, with a search for lower electronic states (31 atoms): 13 s on one H100.", "ωB97M-V single point of a molecule in our DFT code, with a search for lower electronic states, 2 runs (5 to 31 atoms): 17 to 32 s each on one H100.", "r²SCAN+rVV10 single point of the bulk crystal in our DFT code, with a search for lower electronic states (30 atoms): 32 s on 16 vCPUs (AMD EPYC).", "rev-vdW-DF2 single point of the bulk crystal in our DFT code, with a search for lower electronic states (30 atoms): 13 s on 16 vCPUs (AMD EPYC).", "RPBE single point of the bulk crystal in our DFT code, with a search for lower electronic states (30 atoms): 12 s on 16 vCPUs (AMD EPYC).", "HSE06-D3(BJ) single point of the bulk crystal in our DFT code, with a search for lower electronic states (30 atoms): 26 s on one H200.", "ωB97M-V single point of the bulk crystal in our DFT code, with a search for lower electronic states (30 atoms): 43 s on one H200."]}